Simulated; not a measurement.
{"step": "Si3H8* → SiH3SiHSiH3* + H*", "covered_by": "O*, 23 in the cell, or 17.0 a nm²", "face": "Mo₃Si(110)", "about": "Part of a network of reactions for the thermal atomic layer deposition of Mo3Si on itself. The slab was cut from the crystal at rev-vdW-DF2's lattice (a = 4.891 Å), and is 6.7 Å thick, with its lowest 44% of atoms held and Si outermost. In rev-vdW-DF2 it had the lowest surface energy of 15 endings of 5 low-index faces that aren't polar, each in its smallest cell, at chemical potentials midway between those of the film's equilibria with its two neighbouring solids. In rev-vdW-DF2's tests of this slab with Cl, CO and an adatom, a finer k-mesh than the energies' moved an energy of adsorption by up to 0.008 eV (0.5%), a wider cell (where the site was the same) by 0.005 eV (0.3%), and more held layers by 0.05 eV (3.1%), where the percentages are of those energies' mean size.", "method": "Plane-wave PAW DFT in our DFT code. rev-vdW-DF2 made the structures and vibrations, from starts that learned potentials proposed, and r²SCAN+rVV10, optB88-vdW and RPBE are single points on those structures. optB88-vdW is close kin to rev-vdW-DF2, so their agreement shows little. RPBE has no dispersion, so it binds large fragments too weakly, to the slab and to each other. A star marks what is adsorbed. Energies are electronic, with no zero-point energy unless they say so. PET-MAD ran with D3 dispersion. The slab is Mo48Si24, with its lowest 32 atoms held, in a cell of 1.35 nm² by 27.5 Å, with a dipole correction. Its k-mesh is 2×2 shifted for structures and 3×3 shifted for energies, which are extrapolated from a Gaussian smearing of 0.2 eV. Each energy had a search for lower electronic states. rev-vdW-DF2's also tested for a magnet, and the other methods have spin only where it found one. In a bond or a structure the slab's atoms are marked (s) and the layer's (l), and z is from the slab's highest atom under the layer alone. Atoms count as bonded within 1.22 times the sum of their covalent radii plus 0.1 Å, and hollows of different stacking aren't told apart. Wavenumbers are with the slab held still, so by the reduced mass the stretch of a bond to one of its atoms is too low, by up to about half where that atom is much the lighter. The layer is held still too, so the stretch of a heavy atom's bond to one of its light atoms can be several times too low. The layer's copies are spectators, and whatever the equation names is added to them. Every structure has that same count, which stay whole on the slab but are arranged anew, and its energy is taken against the layer alone, as its own search arranged it, which needn't be the lowest way. What is added can squeeze the spectators into the rest of a small cell, which can cost more than on a wide face at this coverage. Only a metal atom that is added, bare or in a complex, may bond to spectators, and not if one of its ligands is their like. Any other bond to one counts as another species, and so as another step. Whether such a layer would form, or last at a process's temperature, isn't tested here. Each reactant and product is at its lowest found, in a cell of its own with the whole layer. But Si3H8* was sought by landing the free molecule, so a lower form may lie behind a barrier. A path may pass through such a form, and the values still count from the given one.", "the_layer_alone_in_rev-vdW-DF2": {"copies_by_their_bonds": {"O to 2 Mo and 1 Si": 15, "O to 1 Mo and 1 Si": 3, "O to 2 Si": 2, "O to 1 Mo and 2 Si": 1, "O to 4 Mo and 1 Si": 1, "O to 3 Mo and 1 Si": 1}, "copies_under_a_slab_atom": 3, "it_rebuilds_the_face": "It moves atoms of the slab by up to about 1.2 Å."}, "search": "The learned potential PET-MAD began 18 scans and 40 guesses with the bonds half made, tried tops in 64 further arrangements of the spectators, and refined the lowest. DFT tried 2 of its lowest paths, and a lower one may exist. Moves between sites, of the spectators too, are taken to be faster than the step.", "known_errors": ["Against 15 barriers of small molecules on Ru, Rh, Ir and NiAl, derived from measurements (three are those of functionals that match molecular beams, one of them RPBE), the mean absolute error was 0.41 eV (46% of the mean size) in rev-vdW-DF2, 0.50 (55%) in r²SCAN+rVV10, 0.35 (39%) in optB88-vdW and 0.16 (18%) in RPBE. On average rev-vdW-DF2 put the 7 from the gas 0.56 eV (77%) too low, the 5 splittings on the surface 0.29 eV (31%) too low and the 3 recombinations 0.28 eV (22%) too high. In rev-vdW-DF2, 29 differences between them of over 0.2 eV (0.87 on average) were 58% off, and 86% had the right sign. So rev-vdW-DF2 missed our pass mark (0.2 eV and 25%, with differences under 50% off and 85% right in sign). RPBE met it. Trends between faces are barely tested. No measured case had a halogen, a precursor or a large ligand, or was on Mo or a silicide.", "That check is of clean faces. Among spectators only two values were checked, water's binding among O on Ru and CO's barrier to burning among O on Rh (with 0.44 of a layer, against the measured 0.5), and the mean absolute error was 0.18 eV (20% of the mean size) in rev-vdW-DF2, 0.33 (37%) in r²SCAN+rVV10, 0.18 (21%) in optB88-vdW and 0.27 (30%) in RPBE. These are too few for a pass.", "A lower arrangement may exist. A fragment that is no step's reactant has seldom had such a start.", "Of 161 random states and tops on covered faces, a search twice as long from another seed found one lower by over 0.1 eV for 29 (18%), by 1.12 eV at most, and only a higher one for 25. It found one for 1 of the 2 that had none.", "In 14 random cases with no spin in the narrower cells, VASP's r²SCAN+rVV10 gave the saddles' heights over their two ends within 0.008 eV of this program's on average (1.0% of their mean size), and 0.04 eV at worst."], "outcome": "The top is a saddle that was converged on DFT's forces, with a negative curvature along its mode. DFT relaxations from its two sides gave the structures before and after it. Those could stop at 0.05 eV/Å, so either may be a shelf and no true minimum.", "top_above_the_reactants_eV": {"covered": {"r²SCAN+rVV10": 1.36, "optB88-vdW": 1.48, "RPBE": 1.88}, "clean": {"rev-vdW-DF2": 0.43, "r²SCAN+rVV10": 0.39, "optB88-vdW": 0.49, "RPBE": 0.53}}, "top_above_the_free_molecule_eV": {"covered": {"r²SCAN+rVV10": 0.69, "optB88-vdW": 0.67, "RPBE": 2.15, "signs": "agree"}, "clean": {"rev-vdW-DF2": -1.73, "r²SCAN+rVV10": -1.87, "optB88-vdW": -1.46, "RPBE": -0.42}}, "rise_of_the_top_from_the_clean_face_eV": {"r²SCAN+rVV10": 2.57, "optB88-vdW": 2.13, "RPBE": 2.57, "signs": "agree"}, "rates": {"about": "By transition-state theory, at kT/h over the highest in free energy of the top and the two sides, with no tunnelling, diffusion or count of equivalent paths. Where two fragments meet, a constant is per site, and is to be multiplied by both coverages. The adsorbate's atoms vibrate harmonically on a rigid slab, with imaginary modes and those under 50 cm⁻¹ raised to that, which understates the entropy of what is loosely bound. They leave out the layer's own vibrations and the entropy of its arrangements. The products apart have no energy here, so no rise to them is counted.", "°C": [200, 300, 400], "forward": {"rev-vdW-DF2_zero_point_change_to_the_top_eV": -0.04, "rev-vdW-DF2_prefactor_over_the_top_at_300_°C_per_s": "1.4e+12", "log10_rate_constant_per_s": {"rev-vdW-DF2": [-3.4, -0.7, 1.2], "r²SCAN+rVV10": [-1.9, 0.5, 2.3], "optB88-vdW": [-3.2, -0.5, 1.4], "RPBE": [-7.4, -4.0, -1.6], "range_without_RPBE": [1.2, 1.1]}}, "from_the_gas": {"about": "Of an ideal gas that is trapped at every collision, and then either leaves or takes this step, on 15 sites a nm². It assumes a free way to where the path begins, which may be a ready hole in the layer, so the real chance may be orders of magnitude lower.", "collisions_per_site_and_s_at_10_Pa": [8400.0, 7600.0, 7000.0], "log10_chance_per_collision_if_the_way_in_is_free": {"rev-vdW-DF2": [-14.8, -13.0, -11.8], "r²SCAN+rVV10": [-13.0, -11.6, -10.6], "optB88-vdW": [-12.8, -11.4, -10.4], "RPBE": [-28.6, -24.5, -21.5], "range": [15.8, 13.1, 11.1], "range_without_RPBE": [2.0, 1.6, 1.4]}}}, "in_rev-vdW-DF2": {"apart": {"Si3H8*": "H to 1 Si", "H*": "H to 1 Si"}, "along_the_path": {"before": {"eV_against_the_top_on_the_structures_mesh": -1.02, "bonded": "no bond to the slab"}, "top": {"eV_against_the_top_on_the_structures_mesh": 0.0, "parting_Si5–H6_Å": 2.15, "bonded": "H to 1 Si (×2)"}, "after": {"eV_against_the_top_on_the_structures_mesh": -2.42, "parting_Si5–H6_Å": 3.49, "bonded": "Si to 1 Si; H to 1 Si"}}, "at_the_top": {"bonds_to_the_slab_Å": {"H2–Si(s)": [1.67], "H6–Si(s)": [1.53]}, "own_bonds_Å": {"Si1–H2": 1.59, "Si1–H3": 1.48, "Si1–H4": 1.49, "Si1–Si5": 2.31, "Si5–Si8": 2.34, "Si8–H9": 1.49, "Si8–H10": 1.49, "Si8–H11": 1.49}, "bader_charge_e": -0.44, "bader_charges_e": {"Si1": 1.72, "Si5": 0.65, "Si8": 2.19}, "work_function_eV": {"the_layer_alone": 6.18, "with_it": 4.89}, "moment_of_the_cell_μB": 0.85, "wavenumbers_cm-1": "11 51 61 77 81 119 142 156 344 391 394 451 458 488 518 557 607 684 757 812 827 867 899 914 1011 1775 1864 2139 2145 2157 2170 2185 2219", "to_the_nearest_spectators_Å": ["H2–O(l) 2.46", "H6–O(l) 2.49", "H6–O(l) 2.52"], "structure_Å": "Si1 0.00 0.00 2.72; H2 0.85 0.92 1.74; H3 -0.12 -1.29 2.00; H4 1.00 -0.01 3.83; Si5 -1.98 1.13 3.09; H6 -2.56 2.75 1.79; H7 -1.80 2.18 4.14; Si8 -3.83 -0.29 3.32; H9 -4.16 -0.34 4.77; H10 -3.39 -1.63 2.83; H11 -4.99 0.22 2.54; Si(s) 1.54 0.92 0.22; Si(s) -3.13 3.05 0.40; O(l) 2.38 2.27 0.37; O(l) -2.19 2.12 -0.59; O(l) -4.74 2.72 0.52"}}, "notes": ["Si3H8* is bound differently on the clean face (Si to 1 Mo; H to 1 Mo (×3); Si to 2 Mo and 2 Si), so the two faces' values are of unlike states.", "The top's structure and vibrations were found without spin. Its single point has spin, which lowers it by 0.07 eV in rev-vdW-DF2.", "The two faces' tops are bound in unlike ways, so their difference includes a change of path.", "In RPBE the reactant lies above the free molecule at this structure, so barriers and rates from that state mean little there."], "doubts": ["Some of these results are doubtful; see the notes after them."], "notes_on_the_results": {"doubts": ["Si3H8*, with the layer, moves an atom of the slab by about 1.54 Å, so it doesn't simply lie on the face as that was cut.", "In rev-vdW-DF2 1 of 6 starts of Si3H8* didn't stay as they were. The lowest of those moved an atom of the surface by 1.9 Å, 0.44 eV above the given state.", "On PET-MAD 43 of 112 starts of Si3H8* broke up, so it may split where it reaches the slab, as most of those starts put it in a ready hole in the layer. Its state is only the lowest that stayed whole.", "On PET-MAD 9 of 48 starts of Si3H8* on the clean face broke up, so it may split as it lands. Its state is only the lowest that stayed whole.", "H*, with the layer, moves an atom of the slab by about 1.78 Å, so it doesn't simply lie on the face as that was cut.", "On a rigid slab the saddle has no imaginary mode, so its lowest one is left out of the rates.", "The top, with the layer, moves an atom of the slab by about 1.76 Å, so it doesn't simply lie on the face as that was cut."]}, "run_times": ["a search for a fragment's layers with the learned potential PET-MAD (104 atoms): 3,660 s on 16 vCPUs (AMD EPYC).", "anneals by molecular dynamics, and relaxations with a learned potential, and not DFT (95 atoms): 125 s on one shared H100.", "relaxations with a learned potential, and not DFT (95 atoms): 3 s on one shared H100.", "rev-vdW-DF2 relaxation of a slab in our DFT code, 5 runs (95 atoms): 105 to 142 s each on 16 vCPUs (AMD EPYC, Intel Xeon).", "rev-vdW-DF2 single point on a slab in our DFT code, with a search for lower electronic states, 6 runs (95 to 106 atoms): 29 to 680 s each on 16 vCPUs (AMD EPYC, Intel Xeon).", "a search for a fragment's poses with the learned potential PET-MAD (83 atoms): 602 s on 16 vCPUs (AMD EPYC).", "a search for a step's saddles with the learned potential PET-MAD, 2 runs (83 to 106 atoms): 1,526 to 2,404 s each on 16 vCPUs (AMD EPYC, Intel Xeon).", "a search for a fragment's poses among spectators with the learned potential PET-MAD (106 atoms): 1,934 s on 16 vCPUs (AMD EPYC).", "rev-vdW-DF2 search for a saddle and its ends in our DFT code, with the learned potential PET-MAD choosing the steps, 2 runs (106 atoms): 3,180 to 13,488 s each on 16 vCPUs (AMD EPYC, Intel Xeon).", "r²SCAN+rVV10 single point on a slab in our DFT code, with a search for lower electronic states, 2 runs (95 atoms): 305 to 358 s each on 16 vCPUs (Intel Xeon).", "optB88-vdW single point on a slab in our DFT code, with a search for lower electronic states, 2 runs (95 atoms): 66 to 105 s each on 16 vCPUs (AMD EPYC, Intel Xeon).", "RPBE single point on a slab in our DFT code, with a search for lower electronic states, 2 runs (95 atoms): 59 to 76 s each on 16 vCPUs (AMD EPYC, Intel Xeon).", "r²SCAN+rVV10 single point on a slab in our DFT code, with a search for lower electronic states (106 atoms): 402 s on 32 vCPUs (Intel Xeon).", "optB88-vdW single point on a slab in our DFT code, with a search for lower electronic states (106 atoms): 250 s on 32 vCPUs (AMD EPYC).", "RPBE single point on a slab in our DFT code, with a search for lower electronic states (106 atoms): 143 s on 32 vCPUs (AMD EPYC).", "rev-vdW-DF2 force constants of an adsorbate by finite differences in our DFT code, 2 runs (106 atoms): 520 to 930 s each on 16 vCPUs (AMD EPYC, Intel Xeon)."]}